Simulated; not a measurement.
{"material": "P4₁2₁2 Ti₅Si₄(101) on P4/mbm Nb₃Si₂(100)", "family": "joints between two conductors", "design": {"substrate": "Nb3Si2", "film": "Ti5Si4", "fit": 1}, "method": "One abrupt interface between two stoichiometric slabs in vacuum, at 0 K, with the film strained to the substrate. Indices are on the axes of each space group's standard setting. Each crystal was relaxed beforehand in r²SCAN+rVV10 in VASP. The learned potential PET-MAD ranked its faces and endings, and with D3 chose the arrangement, and but for magnetic metals and some other magnets set the film's thinning and inner displacements and each slab's far face, which DFT holds as they are. r²SCAN+rVV10 in our DFT code (PAW, 480 eV, dipole correction) relaxed up to 6 Å on each side of the interface, and the same atoms of each slab alone, for up to three pairs of endings. The values are those of the pair with the highest work of separation less the cost of its two cuts, which is the potential's less what the bare slabs gain in DFT.", "check_against_measurements": {"summary": "The works were compared with published values for 30 pairs. The 6 pairs of solid elements, whose values rest on estimated surface energies, were 0.27 J/m² off (root mean square), but the 24 of a metal on a carbide, nitride or boride, mostly measured as liquid drops and then raised by 28% (the median by which the solid metals' calculated surface energies exceed their liquids' measured surface tensions), were 1.3 J/m² too high on average, and their differences hardly beat predicting none (1.15 against 1.26 J/m²). The work functions of 41 faces, nearly all of elements, were 0.31 eV off, and 0.11 eV too low on average. Works between other compounds, and the distance, are unchecked. About a fifth of the library was added after this comparison: most of its magnets, ordered alloys and semimetals, every crystal of over 24 atoms, and those with Pr, Nd or a noble gas.", "properties": {"work of separation": {"bar": "missed, with an error in a change of 1.18 J/m², against a bar of 0.45 and 1.44 for predicting no change", "least_change_taken_as_resolved": "1.45 J/m²"}, "contact potential": {"bar": "missed, with an error in a change of 0.41 eV, against a bar of 0.30 and 0.82 for predicting no change", "least_change_taken_as_resolved": "0.45 eV"}}}, "warnings": ["Only those faces of Ti₅Si₄ that have small cells were tried, so it may have one of lower energy.", "Nothing tests how far the two crystals would react in time, or whether this interface could be grown. Other faces, endings or oxygen contents can give very different values."], "caution": "Some of these results are doubtful; see the notes after them.", "substrate": {"formula": "Nb3Si2", "space_group": "P4/mbm", "lattice_lengths_A": [6.72, 6.72, 3.497], "face": "(100)", "cells_in_the_ending": 1, "outer_planes_before_relaxing": "Nb, NbSi at 1.0 Å, NbSi at 2.4 Å", "on_the_relaxed_bare_face": "each element's outermost atom lies at a depth of 0.0 Å for Nb and 0.5 Å for Si", "bare_work_function_eV": 3.43}, "film": {"formula": "Ti5Si4", "space_group": "P4_12_12", "lattice_lengths_A": [6.679, 6.679, 12.144], "face": "(101)", "cells_in_the_ending": 1, "outer_planes_before_relaxing": "TiSi, Si at 0.4 Å, Ti₂Si at 0.9 Å, Ti₄ at 1.4 Å (the cut goes through a plane of TiSi₄, and leaves it partly filled, with TiSi)", "on_the_relaxed_bare_face": "each element's outermost atom lies at a depth of 0.0 Å for Si and 0.7 Å for Ti", "note": "The lattice lengths are the unstrained crystal's, and the bare levels the strained film's.", "bare_work_function_eV": 4.46}, "fit": "1 cell of Ti₅Si₄(101) on 4 of Nb₃Si₂(100), with [010] along [010], in 94.0 Å² and 152 atoms; the film is strained by +0.9% and +0.6% in the plane and −0.3% along its normal", "values": {"work_of_separation_J_per_m2": 3.86, "shortest_distance_across_A": 2.45, "contact_potential_eV": 1.03}, "standard_errors": {"work_of_separation_J_per_m2": 0.04, "contact_potential_eV": 0.46, "shortest_distance_across_A": 0.11}, "definitions": {"work_of_separation_J_per_m2": "The energy to part the interface into two relaxed slabs, with the film still strained.", "shortest_distance_across_A": "The shortest distance between an atom of the substrate and one of the film.", "contact_potential_eV": "The film's work function less the substrate's, on the bare faces that join.", "standard_errors": "Rough allowances for tied endings, a field in a slab, charge in r²SCAN's bands or a semimetal's gap on the k-mesh. They aren't statistical, and leave out the method's own error."}, "search": ["the learned potential PET-MAD, with D3's dispersion, relaxed 126 placings of 9 pairs of endings, and has a work of separation of 4.17 J/m² for this one", "Nb₃Si₂ ends, before relaxing and in one cell of its face, in Nb, NbSi at 1.0 Å, NbSi at 2.4 Å", "Ti₅Si₄ ends, before relaxing and in one cell of its face, in TiSi, Si at 0.4 Å, Ti₂Si at 0.9 Å, Ti₄ at 1.4 Å (the cut goes through a plane of TiSi₄, and leaves it partly filled, with TiSi)", "Ti₅Si₄ is chiral, and the search may have laid it in either hand"], "other_endings": ["in the same DFT with Nb₃Si₂ ending in NbSi, Nb at 1.2 Å, NbSi at 2.2 Å, which ranks 0.15 J/m² behind: contact potential +0.12 eV and work of separation 3.86 J/m², with a bare work function of 4.34 eV for Nb₃Si₂ and Si–Si nearest across (its joined cell's furthest atom, of Si, moved 0.48 Å)", "in the same DFT with Nb₃Si₂ ending in NbSi, Nb at 1.2 Å, NbSi at 2.2 Å and Ti₅Si₄ ending in Si₂, TiSi at 0.4 Å, Ti₂Si at 0.9 Å, Ti₄ at 1.5 Å (the cut goes through a plane of Si₄, and leaves it partly filled, with Si₂), which ranks 0.18 J/m² behind: contact potential +0.30 eV and work of separation 3.77 J/m², with a bare work function of 4.34 eV for Nb₃Si₂, a bare work function of 4.64 eV for Ti₅Si₄ and Si–Si nearest across (its joined cell's furthest atom, of Nb, moved 2.12 Å; less sure, for a rearranged joined cell)", "another pair of endings ties with the first, in this ranking or in the potential's alone, so its values could have come first"], "bonding": "shortest distance across 2.45 Å (Si–Nb, the film's atom first); contacts within 1.17 times their covalent radii and 0.7 Å of both atoms' shortest: Si–Nb 11.7 per nm² at 2.45–2.99 Å, Ti–Nb 13.8 per nm² at 2.46–3.35 Å, Si–Si 1.1 per nm² at 2.51 Å, Ti–Si 8.5 per nm² at 2.58–3.03 Å", "structure": {"cell_A": [[0.0, 6.72, 0.0], [-13.99, 0.0, 0.0], [0.0, 0.0, 38.4]], "symbols": "Si Nb Nb Si Nb Si Nb Nb Si Nb Si Nb Nb Si Nb Si Nb Nb Si Nb Si Nb Nb Si Nb Si Nb Nb Si Nb Si Nb Nb Si Nb Si Nb Nb Si Nb Si Nb Nb Si Nb Si Nb Nb Si Nb Si Nb Nb Si Nb Si Nb Nb Si Nb Si Nb Nb Si Nb Si Nb Nb Si Nb Si Nb Nb Si Nb Si Nb Nb Si Nb Si Si Si Ti Si Ti Ti Si Ti Ti Ti Ti Ti Ti Si Si Si Ti Si Si Ti Si Si Si Ti Ti Ti Ti Ti Ti Si Ti Ti Si Ti Si Si Si Si Ti Si Ti Ti Si Ti Ti Ti Ti Ti Ti Si Si Si Ti Si Si Ti Si Si Si Ti Ti Ti Ti Ti Ti Si Ti Ti Si Ti Si", "substrate_atoms": 80, "positions_from_the_learned_potential_A": [[-10.49, 2.49, 6.96], [-8.74, 4.3, 7.51], [-8.74, 1.18, 8.41], [-10.49, 5.9, 8.53], [-10.49, 3.36, 9.52], [-10.49, 0.83, 10.33], [-8.74, 5.59, 10.69], [-8.74, 2.19, 11.72], [-10.49, 4.21, 12.0], [-10.49, 0.0, 12.85], [-10.49, 2.5, 13.71], [-8.74, 4.51, 14.0], [-8.72, 1.14, 15.01], [-10.51, 5.9, 15.36], [-10.49, 3.41, 16.2], [-10.43, 0.94, 16.99], [-8.69, 5.43, 17.19], [-8.65, 2.52, 18.39], [-10.52, 4.31, 18.81], [-9.77, 0.11, 19.2], [-6.99, 2.49, 6.96], [-5.24, 4.3, 7.51], [-5.25, 1.18, 8.41], [-6.99, 5.9, 8.53], [-6.99, 3.36, 9.52], [-7.0, 0.83, 10.33], [-5.25, 5.59, 10.69], [-5.25, 2.19, 11.72], [-6.99, 4.21, 12.0], [-6.99, 0.0, 12.85], [-6.99, 2.5, 13.71], [-5.25, 4.51, 14.0], [-5.24, 1.15, 15.06], [-6.97, 5.87, 15.32], [-6.97, 3.35, 16.23], [-7.04, 0.84, 17.07], [-5.26, 5.47, 17.27], [-5.24, 2.1, 18.43], [-6.15, 4.26, 19.47], [-6.95, 0.01, 19.47], [-3.5, 2.49, 6.96], [-1.75, 4.3, 7.51], [-1.75, 1.18, 8.41], [-3.5, 5.9, 8.53], [-3.5, 3.36, 9.52], [-3.5, 0.83, 10.33], [-1.75, 5.59, 10.69], [-1.75, 2.19, 11.72], [-3.5, 4.21, 12.0], [-3.5, 0.0, 12.85], [-3.5, 2.5, 13.71], [-1.75, 4.51, 14.0], [-1.76, 1.13, 15.05], [-3.51, 5.85, 15.34], [-3.52, 3.31, 16.22], [-3.52, 0.77, 17.1], [-1.81, 5.48, 17.3], [-1.76, 2.16, 18.39], [-3.51, 4.01, 18.84], [-3.68, 6.38, 19.51], [-13.99, 2.49, 6.96], [-12.24, 4.3, 7.51], [-12.24, 1.18, 8.41], [-13.99, 5.9, 8.53], [-13.99, 3.36, 9.52], [-0.0, 0.83, 10.33], [-12.24, 5.59, 10.69], [-12.24, 2.19, 11.72], [0.0, 4.21, 12.0], [0.0, 0.0, 12.85], [0.0, 2.5, 13.71], [-12.24, 4.51, 14.0], [-12.25, 1.17, 15.06], [-0.0, 5.88, 15.37], [-0.02, 3.38, 16.23], [-0.01, 0.87, 17.06], [-12.27, 5.64, 17.4], [-12.22, 2.4, 18.29], [-0.15, 4.19, 18.9], [-0.34, 0.03, 19.5], [-7.69, 6.62, 31.43], [-8.81, 2.95, 31.39], [-12.38, 4.45, 31.44], [-10.0, 5.33, 30.99], [-1.53, 0.99, 30.9], [-11.16, 2.36, 30.76], [-13.28, 6.59, 30.37], [-4.66, 4.33, 30.41], [-7.27, 4.55, 30.15], [-2.5, 5.56, 29.8], [-0.25, 3.16, 30.19], [-5.4, 0.02, 29.96], [-8.25, 1.21, 29.42], [-3.37, 2.22, 29.66], [-5.9, 2.55, 29.34], [-9.47, 3.52, 29.2], [-10.92, 0.27, 29.23], [-11.85, 4.42, 28.86], [-12.65, 1.92, 28.71], [-0.29, 5.2, 28.53], [-1.06, 1.04, 28.32], [-1.98, 3.54, 28.12], [-3.53, 0.26, 28.04], [-6.95, 5.87, 28.02], [-9.52, 5.56, 27.74], [-4.67, 4.55, 27.7], [-7.54, 3.36, 27.46], [-12.62, 6.57, 27.24], [-10.46, 2.23, 27.16], [-5.72, 1.22, 27.2], [-8.28, 0.82, 26.81], [-13.65, 3.25, 26.65], [-1.9, 5.59, 26.59], [-11.46, 4.62, 26.26], [-2.86, 2.17, 26.1], [-0.54, 0.86, 25.83], [-4.18, 6.52, 25.76], [-5.46, 3.16, 25.68], [-9.11, 4.22, 25.64], [-6.81, 5.52, 25.37], [-12.23, 1.25, 25.25], [-7.75, 2.25, 24.88], [-10.0, 6.59, 24.82], [-1.43, 4.19, 24.59], [-3.99, 4.61, 24.21], [-13.24, 5.6, 24.35], [-11.01, 3.16, 24.33], [-2.14, 0.01, 23.99], [-5.02, 1.19, 23.73], [-0.24, 2.11, 23.7], [-2.77, 2.55, 23.38], [-6.17, 3.57, 23.36], [-7.65, 0.2, 23.38], [-8.61, 4.39, 23.08], [-9.38, 1.87, 23.0], [-11.06, 5.21, 22.85], [-11.83, 0.99, 22.75], [-12.71, 3.6, 22.53], [-0.2, 0.05, 22.14], [-3.73, 5.97, 22.11], [-6.27, 5.53, 21.83], [-1.46, 4.51, 21.85], [-4.29, 3.49, 21.36], [-9.47, 6.56, 21.57], [-7.34, 2.29, 21.32], [-2.32, 1.25, 21.3], [-5.11, 1.08, 21.04], [-10.5, 3.01, 21.07], [-12.38, 5.11, 20.54], [-8.42, 4.58, 20.29], [-13.75, 2.37, 20.74], [-11.87, 0.84, 20.26]], "relaxed_positions_A": [[-10.49, 2.49, 6.96], [-8.74, 4.3, 7.51], [-8.74, 1.18, 8.41], [-10.49, 5.9, 8.53], [-10.49, 3.36, 9.52], [-10.49, 0.83, 10.33], [-8.74, 5.59, 10.69], [-8.74, 2.19, 11.72], [-10.49, 4.21, 12.0], [-10.49, 0.0, 12.85], [-10.49, 2.5, 13.71], [-8.74, 4.51, 14.0], [-8.72, 1.14, 15.02], [-10.5, 5.88, 15.35], [-10.49, 3.39, 16.21], [-10.46, 0.9, 17.01], [-8.69, 5.45, 17.23], [-8.67, 2.33, 18.42], [-10.53, 4.21, 18.79], [-9.97, -0.05, 19.24], [-6.99, 2.49, 6.96], [-5.24, 4.3, 7.51], [-5.25, 1.18, 8.41], [-6.99, 5.9, 8.53], [-6.99, 3.36, 9.52], [-7.0, 0.83, 10.33], [-5.25, 5.59, 10.69], [-5.25, 2.19, 11.72], [-6.99, 4.21, 12.0], [-6.99, 0.0, 12.85], [-6.99, 2.5, 13.71], [-5.25, 4.51, 14.0], [-5.24, 1.14, 15.06], [-6.98, 5.86, 15.34], [-6.98, 3.34, 16.26], [-6.99, 0.82, 17.09], [-5.27, 5.47, 17.28], [-5.25, 2.13, 18.45], [-5.99, 4.37, 19.6], [-6.97, 0.09, 19.56], [-3.5, 2.49, 6.96], [-1.75, 4.3, 7.51], [-1.75, 1.18, 8.41], [-3.5, 5.9, 8.53], [-3.5, 3.36, 9.52], [-3.5, 0.83, 10.33], [-1.75, 5.59, 10.69], [-1.75, 2.19, 11.72], [-3.5, 4.21, 12.0], [-3.5, 0.0, 12.85], [-3.5, 2.5, 13.71], [-1.75, 4.51, 14.0], [-1.77, 1.14, 15.06], [-3.5, 5.85, 15.36], [-3.52, 3.31, 16.26], [-3.52, 0.76, 17.16], [-1.79, 5.47, 17.31], [-1.75, 2.16, 18.45], [-3.49, 4.04, 18.87], [-3.67, 6.39, 19.62], [-13.99, 2.49, 6.96], [-12.24, 4.3, 7.51], [-12.24, 1.18, 8.41], [-13.99, 5.9, 8.53], [-13.99, 3.36, 9.52], [-0.0, 0.83, 10.33], [-12.24, 5.59, 10.69], [-12.24, 2.19, 11.72], [0.0, 4.21, 12.0], [0.0, 0.0, 12.85], [0.0, 2.5, 13.71], [-12.24, 4.51, 14.0], [-12.24, 1.15, 15.05], [-0.01, 5.86, 15.36], [-0.03, 3.37, 16.25], [-0.02, 0.84, 17.09], [-12.28, 5.57, 17.35], [-12.25, 2.33, 18.31], [-0.11, 4.21, 18.91], [-0.33, 0.03, 19.59], [-7.67, 6.68, 31.55], [-8.78, 3.02, 31.52], [-12.35, 4.51, 31.56], [-9.97, 5.39, 31.11], [-1.5, 1.06, 31.02], [-11.13, 2.42, 30.89], [-13.25, 6.66, 30.49], [-4.63, 4.4, 30.53], [-7.24, 4.62, 30.28], [-2.47, 5.62, 29.93], [-0.22, 3.22, 30.31], [-5.37, 0.09, 30.09], [-8.22, 1.27, 29.54], [-3.34, 2.29, 29.78], [-5.87, 2.62, 29.46], [-9.44, 3.58, 29.32], [-10.89, 0.34, 29.35], [-11.82, 4.48, 28.98], [-12.62, 1.99, 28.83], [-0.26, 5.26, 28.65], [-1.03, 1.1, 28.44], [-1.95, 3.61, 28.24], [-3.5, 0.33, 28.16], [-6.92, 5.93, 28.14], [-9.49, 5.63, 27.86], [-4.64, 4.61, 27.82], [-7.51, 3.43, 27.58], [-12.59, 6.63, 27.36], [-10.43, 2.29, 27.28], [-5.69, 1.28, 27.32], [-8.25, 0.88, 26.93], [-13.63, 3.31, 26.77], [-1.87, 5.66, 26.71], [-11.43, 4.69, 26.38], [-2.83, 2.24, 26.23], [-0.51, 0.92, 25.95], [-4.15, 6.59, 25.88], [-5.43, 3.23, 25.8], [-9.08, 4.29, 25.75], [-6.78, 5.61, 25.5], [-12.18, 1.33, 25.39], [-7.72, 2.31, 24.99], [-9.97, 6.67, 24.96], [-1.38, 4.23, 24.72], [-3.94, 4.65, 24.34], [-13.18, 5.66, 24.46], [-10.99, 3.25, 24.43], [-2.11, 0.05, 24.1], [-4.97, 1.27, 23.84], [-0.19, 2.16, 23.81], [-2.71, 2.61, 23.48], [-6.13, 3.64, 23.48], [-7.62, 0.27, 23.48], [-8.57, 4.46, 23.18], [-9.33, 1.94, 23.11], [-11.01, 5.31, 22.93], [-11.79, 1.08, 22.88], [-12.7, 3.7, 22.62], [-0.13, 0.11, 22.24], [-3.69, 6.0, 22.23], [-6.23, 5.61, 21.9], [-1.41, 4.6, 21.99], [-4.22, 3.54, 21.45], [-9.37, 6.66, 21.62], [-7.29, 2.35, 21.46], [-2.29, 1.23, 21.41], [-5.08, 1.13, 21.14], [-10.46, 3.11, 21.17], [-12.34, 5.15, 20.55], [-8.38, 4.61, 20.32], [-13.79, 2.44, 20.83], [-11.87, 0.96, 20.42]], "largest_force_eV_per_A": 0.026}, "notes_on_the_results": {"warnings": ["The joined cell has rearranged, moving an atom of Si in Nb₃Si₂ by 1.3 Å, and another search could end elsewhere."]}, "run_times": ["structure search with the learned potential PET-MAD and D3 (152 atoms): 605 s on 16 vCPUs (AMD EPYC).", "r²SCAN+rVV10 relaxation of a slab in our DFT code, 7 runs (72 to 152 atoms): 132 to 986 s each on 16 vCPUs (AMD EPYC, Intel Xeon).", "r²SCAN+rVV10 single point of a slab in our DFT code, 7 runs (72 to 152 atoms): 46 to 554 s each on 16 vCPUs (AMD EPYC, Intel Xeon)."]}